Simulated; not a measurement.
{"material": "amorphous Bi₅₀Pb₅₀ oxide", "nominal_atomic_percent": {"Bi": 22.22, "O": 55.56, "Pb": 22.22}, "how_its_cells_were_made": "The learned potential PET-MAD-S 1.6 cooled 6 melts of about 99 atoms (starting temperature 3900 to 4500 K) at 85 to 98 K/ps, with its pressure corrected to DFT's, to 45% of their starting temperature, and then to 300 K in a few ps. VASP, in r²SCAN+rVV10 without spin, then relaxed each glass's atoms and volume at 0 K. Springs kept the hot anions from pairing. So fast a quench leaves more disorder than a real glass has, and the composition may really crystallise or unmix.", "cells": 6, "density": {"method": "The volume that VASP's r²SCAN+rVV10 gave after the learned potential's quench.", "known_error": "It was 4% from the measured density (root mean square) in 45 oxide glasses and dense films.", "caution": "Some of these results are doubtful; see the notes after them.", "g_per_cm3": 8.19, "notes_on_the_results": {"caution": ["In cells 1 and 4, 11 to 12% of the volume lies over 2.2 Å from any atom, where another cell of this glass has 3%. Such holes can put the density, the conductivity and the dielectric constants far under a dense film's."]}}, "thermal_conductivity": {"method": "Calculated by the harmonic theory of Allen and Feldman, in r²SCAN+rVV10 without spin, by our plane-wave PAW DFT code. That relaxed each cell's atoms again at its volume, to 0.003 eV/Å, and found its force constants by perturbation theory, at 500 eV and Γ. They were interpolated to 4×4×4 wavevectors, with the long-ranged forces of the Born charges. A mode's diffusivity sums its couplings to the others by the heat flux, and we gave that sum's delta function a Gaussian's standard deviation of 0.59 to 0.64 meV, which is four spacings of the lower half of the modes. The modes have Bose–Einstein statistics, and the structure is frozen at every temperature. Anharmonicity, the long free paths of sound waves, any electrons' heat and a film's interfaces are left out.", "known_error": "It usually reads low, and it failed its check on films. For about 55 bulk oxide glasses at room temperature, it gave a median 0.8 of the measured value, and 0.65 to 1.1 for eight in ten. About a quarter of those were measured as diffusivities, which we multiplied by our own heat capacities. For 19 oxide and nitride films the median was 0.8 too, but that range was 0.5 to 1.6, and it predicted the changes between one laboratory's films no better than assuming none. In–Zn and In–Ga–Zn oxides read 0.45 to 0.75, and no oxide of Hf or Zr could be checked. Other temperatures are nearly unchecked, and the cold values can be much lower still, as Si₃N₄'s was at 100 K.", "numerical_tests": "In tests on three to fourteen oxide cells each, other k-points, a higher cutoff or HSE06 moved the value at 300 K by under 2%. Twice the atoms moved Al₂O₃'s by 2%, and SiO₂'s by −1 ± 8%. VASP's force constants, with our own sum, agreed within 3% in two cells.", "cautions": ["Some of these results are doubtful; see the notes after them."], "at_300_k_w_per_m_k": 0.345, "its_standard_error_over_the_cells": 0.01, "by_cell_at_300_k_w_per_m_k": {"1": 0.334, "2": 0.33, "3": 0.342, "4": 0.315, "5": 0.391, "6": 0.361}, "thermal_diffusivity_at_300_k_mm2_per_s": 0.198, "by_temperature_w_per_m_k": {"100 K": 0.202, "150 K": 0.259, "200 K": 0.299, "250 K": 0.327, "300 K": 0.345, "400 K": 0.367, "500 K": 0.379, "600 K": 0.385}, "notes_on_the_results": {"cautions": ["In cells 4 and 5, some interpolated modes away from Γ are imaginary, and are left out."]}}, "minimum_thermal_conductivity": {"method": "Cahill and Pohl's formula, for comparison, with the speeds of sound from Voigt's averages of VASP's r²SCAN+rVV10 elastic constants. For those a learned potential proposed how the ions follow a strain.", "known_error": "For about 75 oxides and nitrides, the value at 300 K was a median 1.0 times the measured one, and 0.7 to 1.6 for eight in ten. Such cells' Young's moduli average about a fifth under the measured ones, so the speeds are probably a tenth low.", "longitudinal_and_transverse_speeds_km_per_s": [2.15, 1.17], "at_300_k_w_per_m_k": 0.33, "at_high_temperature_w_per_m_k": 0.33}, "thermodynamics": {"method": "Our harmonic sums over the same r²SCAN+rVV10 modes of our DFT code, at constant volume.", "known_error": "They weren't checked against measurements. They leave out anharmonicity, expansion, the glass transition and the configurational entropy.", "heat_capacity_j_per_g_k": {"100 K": 0.128, "150 K": 0.162, "200 K": 0.186, "250 K": 0.202, "300 K": 0.213, "400 K": 0.226, "500 K": 0.232, "600 K": 0.236}, "vibrational_entropy_at_300_k_j_per_k_and_mole_of_atoms": 32.8, "zero_point_energy_mev_per_atom": 44.1}, "vibrations": {"method": "Our sums over the same harmonic r²SCAN+rVV10 modes and Allen–Feldman diffusivities of our DFT code, with the cells pooled. A participation ratio is 1 where all atoms share a mode's energy equally.", "known_error": "They weren't checked against measurements. In four cells of various glasses, VASP's wavenumbers agreed within about 5 cm⁻¹ (root mean square). So small a cell describes the lowest band poorly, and overstates a localised mode's participation ratio.", "columns": ["per cent of the modes", "their mean diffusivity in mm²/s", "per cent of the conductivity at 300 K", "their mean participation ratio at Γ", "per cent of the infrared intensity at Γ, by the Born charges of every cell"], "by_wavenumber_per_cm": {"0 to 50": [12.5, 0.285, 20.8, 0.28, 0.9], "50 to 100": [18.8, 0.171, 18.6, 0.29, 2.3], "100 to 150": [13.2, 0.114, 8.6, 0.29, 3.2], "150 to 200": [7.5, 0.139, 5.8, 0.24, 7.9], "200 to 250": [6.7, 0.206, 7.2, 0.22, 13.2], "250 to 300": [6.1, 0.227, 7.0, 0.2, 12.6], "300 to 350": [6.1, 0.226, 6.6, 0.21, 11.1], "350 to 400": [6.8, 0.23, 7.0, 0.2, 12.7], "400 to 450": [5.8, 0.247, 6.0, 0.2, 12.5], "450 to 500": [5.4, 0.264, 5.5, 0.22, 10.3], "500 to 550": [5.0, 0.237, 4.2, 0.18, 6.6], "550 to 600": [4.1, 0.17, 2.2, 0.14, 4.0], "600 to 650": [1.7, 0.092, 0.5, 0.07, 2.1], "650 to 700": [0.3, 0.025, 0.0, 0.03, 0.5], "700 to 750": [0.1, 0.016, 0.0, 0.01, 0.2]}}, "dielectric_response": {"method": "Perturbation theory in r²SCAN+rVV10 by our DFT code, on a shifted 2×2×2 mesh, with the ions' part from the harmonic modes at Γ. One soft mode can dominate that part in a cell, so these are medians over every cell.", "known_error": "These weren't themselves checked against measurements. In 356 oxide cells both constants were a median 2% above those of a method in VASP, whose static constant erred by about 25% against measured oxides. That one was 1.6 to 1.8 times too high for five of nine films with much La or Zr, and only 0.4 to 0.6 of the four highest measured constants, those of Nb₂O₅, SrTa₂O₆, LaLuO₃ and a bismuth borate.", "electronic_dielectric_constant": 5.13, "static_dielectric_constant": 23.0, "mean_born_charges_e": {"Bi": 3.64, "O": -2.54, "Pb": 2.74}}, "run_times": ["r²SCAN+rVV10 relaxation, perturbation theory with a field and Allen–Feldman sums in our DFT code, 6 runs (99 atoms): 751 to 2,635 s each on 16 vCPUs (AMD EPYC)."]}